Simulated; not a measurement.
{"formula": "K2RuO4", "space_group": "Pnma", "property": "relaxed structure and formation energy", "method": {"name": "r²SCAN", "program": "dft", "known_error": "On oxides and halides in our tests, it missed measured formation enthalpies by 0.07 eV per atom and volumes by 1% on average. Its competing phases and elements may have used one too. Put on one zero, their energies agreed within 0.13 meV per atom in nine of ten, but about one magnetic run in fifty ended in another state."}, "notes": ["The hull is built from a list of measured and predicted phases of these elements, in the same method. Most of those were relaxed by a learned potential and then loosely by DFT, which in a few left the potential's cell as it was.", "In our tests the cohesive energies of 22 transition metals missed by 0.4 eV per atom on average, and a compound carries its elements' errors in proportion.", "A label such as K1 counts that element's sites, in the structure's order.", "The formation energy is relative to bcc K, hcp Ru and O₂ molecules.", "Its gap is called direct or indirect in the zone of the magnetic cell, which is twice as large as the crystal's primitive cell and folds its bands.", "The calculation leaves out spin–orbit coupling, which is strong on Ru, and can change or remove the moments, and with them the order and any gap.", "r²SCAN can choose the wrong magnetic order, or give one to a crystal that really has none."], "caution": "Some of these results are doubtful; see the notes after them.", "values": {"formation_energy_eV_per_atom": -1.473, "energy_above_hull_meV_per_atom": 33, "cohesive_energy_eV_per_atom": 4.24, "band_gap_eV": 1.34, "gap_is_direct": true, "least_direct_gap_eV": 1.34, "density_g_per_cm3": 3.22, "volume_Å3_per_atom": 17.91, "magnetic_order": "antiferromagnetic", "kind_of_order_is_decided_in_this_method": true, "net_moment_μB_per_formula_unit": 0.0, "dimensions_of_bonding": 3, "is_polar": false, "nearest_neighbours_Å": {"Ru–O": 1.76, "K–O": 2.59}, "neighbours": {"K1": "9 O (7 at 2.70 to 2.89 and 2 at 3.39 Å)", "K2": "10 O (1 at 2.59 and 9 at 2.93 to 3.41 Å) and 1 Ru at 3.42 Å", "Ru": "4 O (1 at 1.76, 2 at 1.77 and 1 at 1.79 Å) [RuO₄ tetrahedron, angles 106 to 112°]", "O1": "1 Ru at 1.79 Å and 5 K at 2.78 to 3.04 Å", "O2": "1 Ru at 1.76 Å and 4 K (1 at 2.59, 1 at 2.89 and 2 at 3.39 Å)", "O3": "1 Ru at 1.77 Å and 5 K (3 at 2.70 to 2.93 and 2 at 3.32 to 3.41 Å)"}, "shortest_distances_of_other_pairs_Å": {"K–K": 3.97}, "lowest_mixture_of_other_formulas": [{"formula": "K6Ru2O9", "space_group": "Pnma", "share_of_atoms": 0.486, "formation_energy_eV_per_atom": -1.501, "structure_is_by_analogy": true}, {"formula": "K3Ru2O8", "space_group": "R-3m", "share_of_atoms": 0.371, "formation_energy_eV_per_atom": -1.384, "structure_is_from": "Alexandria"}, {"formula": "KRuO3", "space_group": "P6_3/mmc", "share_of_atoms": 0.143, "formation_energy_eV_per_atom": -1.431, "structure_is_from": "our own calculations"}], "energy_above_that_mixture_meV_per_atom": -25}, "structure": {"cell": {"a": 7.75, "b": 6.07, "c": 10.66}, "sites": [["K", "4c", 0, 0.25, 0.2065], ["K", "4c", 0.1525, 0.25, 0.5677], ["Ru", "4c", 0.2117, 0.25, 0.9202], ["O", "4c", 0.3173, 0.25, 0.069], ["O", "4c", 0.4861, 0.25, 0.5644], ["O", "8d", 0.212, 0.5129, 0.3408]], "relaxed_in": "r²SCAN", "before_relaxation": {"source": "a calculated one from the Materials Project", "space_group": "Pnma", "cell": {"a": 7.828, "b": 6.154, "c": 10.51}, "sites": [["K", "4c", 0.0081, 0.25, 0.2104], ["K", "4c", 0.162, 0.25, 0.5691], ["Ru", "4c", 0.2103, 0.25, 0.9137], ["O", "4c", 0.3353, 0.25, 0.0561], ["O", "4c", 0.49, 0.25, 0.5531], ["O", "8d", 0.2298, 0.5166, 0.3249]]}}, "notes_on_the_results": {"notes": ["DFT reaches this structure both by itself and after a learned potential has taken the relaxation's first steps. No distortion of lower symmetry was looked for, except any that an order of spins or orbitals brings, so the crystal may be unstable against one.", "The crystal lies 33 meV per atom above another structure of this formula, one built by analogy with a form of Na₂RuO₄, in space group P2_1/c. That structure has a formation energy of −1.506 eV per atom and 15.8 Å³ per atom, and is listed with 56 atoms in its primitive cell. On its own mesh of k-points, that structure's gap is 1.2 eV in r²SCAN (a full calculation may find another magnetic order, and a gap that differs by about 1 eV).", "Without a U, the gap in r²SCAN of a compound with moments on an open d shell can be several times too narrow."]}, "run_times": {"relaxation_and_ground_state": ["The learned potential PET-MAD, first guess at the structure, which DFT may not use (28 atoms): 20 s on 4 vCPUs (AMD EPYC).", "r²SCAN single point, 9 runs (28 atoms): from 17 s (24 k-points, light settings) to 43 s (96 k-points, spin-polarised) on 4 vCPUs, summing to 4.4 min.", "r²SCAN single point, 9 runs (spin-polarised): from 12 s (28 atoms, 24 k-points, light settings) to 67 s (28 atoms, 96 k-points) on 16 vCPUs (AMD EPYC), summing to 3.9 min.", "r²SCAN single point (56 atoms, 48 k-points, spin-polarised): 4 s on one H100 GPU.", "r²SCAN relaxation, 2 runs (28 atoms, spin-polarised): 54 s (24 k-points, 5 steps) and 59 s (18 k-points, 6 steps) on 4 vCPUs (Intel Xeon 6975P-C).", "r²SCAN single point with band energies (56 atoms, 48 k-points, bands at 53 k-points, spin-polarised): 6 s on one H100 GPU.", "r²SCAN single point with band energies (56 atoms, 48 k-points, bands at 33 k-points, spin-polarised): 1.9 min on 16 vCPUs (AMD EPYC).", "Together these used 2.0 vCPU-hours and 9 s of an H100."]}}